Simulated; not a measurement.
{"formula": "LaSc3Fe", "space_group": "Pm-3m", "property": "relaxed structure and formation energy", "method": {"name": "r²SCAN", "program": "dft", "known_error": "On magnetic metals in our tests, it missed measured formation enthalpies by 0.08 eV per atom and volumes by 2% on average. Its competing phases and elements may have used any of our builds. Put on one zero, their energies agreed within 0.13 meV per atom in nine of ten, but about one magnetic run in fifty ended in another state."}, "notes": ["A learned potential took the relaxation's first steps, and DFT finished it. No distortion of lower symmetry was looked for, except any that an order of spins or orbitals brings, so the crystal may be unstable against one.", "The hull is built from a list of measured and predicted phases of these elements, in the same method. Most of those were relaxed by a learned potential and then loosely by DFT, which in a few left the potential's cell as it was.", "In our tests the cohesive energies of 22 transition metals missed by 0.4 eV per atom on average, and a compound carries its elements' errors in proportion.", "The states at the Fermi level are averaged over about 0.1 eV.", "Our list of phases has no other structure of this formula, so none was compared.", "r²SCAN puts the magnetic metals Cr, Fe and Co too low in energy beside many of their compounds, so one that has been made can seem unstable, most of all where that element is among its competing phases. In our tests, the formation energies of CoSb, Co₂P, Zr₂Co, HfCo₂, FeGe, FeSi and Cr₃Si lay about 0.1 to 0.2 eV per atom above measured ones, but those of Pt's alloys with Cr or Fe (CrPt₃, FePt, FePt₃ and Fe₃Pt) lay about as far below.", "r²SCAN can give a metal moments that are too large, or that the real one lacks, and can choose the wrong order."], "structure": {"cell": {"a": 4.983}, "sites": [["La", "1a", 0, 0, 0], ["Sc", "3c", 0, 0.5, 0.5], ["Fe", "1b", 0.5, 0.5, 0.5]], "relaxed_in": "r²SCAN", "before_relaxation": {"source": "a calculated one from the Alexandria database", "space_group": "Pm-3m", "cell": {"a": 4.979}, "sites": [["La", "1a", 0, 0, 0], ["Sc", "3c", 0, 0.5, 0.5], ["Fe", "1b", 0.5, 0.5, 0.5]]}}, "values": {"formation_energy_eV_per_atom": 0.078, "energy_above_hull_meV_per_atom": 127, "cohesive_energy_eV_per_atom": 4.06, "band_gap_eV": 0.0, "states_at_fermi_level_per_eV_per_atom": 0.97, "unenhanced_sommerfeld_coefficient_mJ_per_K2_per_mol_of_atoms": 2.28, "density_g_per_cm3": 4.42, "volume_Å3_per_atom": 24.74, "magnetic_order": "antiferromagnetic", "kind_of_order_is_decided_in_this_method": true, "net_moment_μB_per_formula_unit": 0.0, "dimensions_of_bonding": 3, "is_polar": false, "nearest_neighbours_Å": {"Sc–Fe": 2.49, "La–Sc": 3.52}, "neighbours": {"La": "12 Sc at 3.52 Å [cuboctahedron]", "Sc": "2 Fe at 2.49 Å (180° apart), 4 La at 3.52 Å and 8 Sc at 3.52 Å", "Fe": "6 Sc at 2.49 Å [octahedron]"}, "lowest_mixture_of_other_formulas": [{"formula": "Sc", "share_of_atoms": 0.5}, {"formula": "ScFe2", "space_group": "Fd-3m", "share_of_atoms": 0.3, "formation_energy_eV_per_atom": -0.164, "structure_is_from": "the Materials Project"}, {"formula": "La", "share_of_atoms": 0.2}], "energy_above_that_mixture_meV_per_atom": 127}, "notes_on_the_results": {"notes": ["The formation energy is relative to double hcp La, hcp Sc (ferromagnetic in r²SCAN, unlike the real metal; the moments lower that metal by about 40 meV per Sc atom) and ferromagnetic bcc Fe."]}, "run_times": {"relaxation_and_ground_state": ["The learned potential PET-OMat, first guess at the structure, which DFT may not use (5 atoms): 8 s on 4 vCPUs (AMD EPYC).", "r²SCAN single point, 14 runs: from 6 s (5 atoms, 500 k-points, light settings) to 26 s (10 atoms, 250 k-points, spin-polarised, light settings) on 4 vCPUs (AMD EPYC), summing to 3.3 min.", "r²SCAN single point, 2 runs (10 atoms, spin-polarised): 19 s (384 k-points) and 20 s (432 k-points) on 16 vCPUs (AMD EPYC).", "r²SCAN relaxation, 2 runs (5 atoms, spin-polarised): 15 s (500 k-points, 4 steps) and 18 s (256 k-points, 6 steps) on 4 vCPUs (AMD EPYC).", "r²SCAN relaxation (10 atoms, 128 k-points, spin-polarised, 6 steps): 13 s on 16 vCPUs (AMD EPYC).", "r²SCAN single point (10 atoms, 250 k-points, spin-polarised, light settings): 67 s on 4 vCPUs (AMD EPYC).", "r²SCAN single point with band energies (10 atoms, 432 k-points, bands at 121 k-points, spin-polarised): 89 s on 16 vCPUs (Intel Xeon).", "Together these used 58 vCPU-minutes."]}}